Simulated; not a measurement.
{"formula": "ScNi6P4", "space_group": "P-6m2", "property": "orbital make-up of the electronic states", "method": {"name": "r²SCAN, with Löwdin's projections of the states", "program": "our DFT code", "known_error": "In our tests on 61 crystals, our DFT code and VASP agreed within 0.05 eV on a centre and 1 point on a share nine times in ten, but another choice of orbitals often changes a share by 10 to 60% of itself, and typically moves a centre by 0.1 eV, or by 0.3 for an early metal's d and 0.7 for a metal's p."}, "notes": ["Our DFT code projects the states on free atoms' orbitals, made orthogonal by Löwdin's method, and our own script averages over energy, so counts and shares are approximate.", "A shell's centre is the mean energy of the middle 80% of its filled states, over all its element's atoms, and its marks are the means around their 10% and 90% points. Its count includes its share of the bonds, so a formally empty shell has one too.", "Energies are from the Fermi level, and states are counted down to −12 eV, or −17 for Sc 3d and P 3p. A shell may have gaps between its marks, so its centre is a mean and needn't be a level. Weight in a distant band can pull a mark far out, and the centre too.", "Densities of states are of both spins, and are converged to about 5%, except beside narrow peaks and in dips. Those at the Fermi level are averaged over about 0.1 eV, so beside a steep edge they take in its tail.", "The rest of the states lies in shells that aren't named, such as most elements' outer s, or in no orbital, as between the atoms. Most metals' empty p shells aren't projected on, so their neighbours' counts and shares take in part of that weight.", "The d shell of Sc is wide enough to take in part of the neighbours' states, so its weight in the filled states and at the Fermi level can be too high."], "values": {"filled_shells": {"Sc 3d": {"electrons_per_atom": 2.1, "centre_eV": -3.26, "lower_mark_eV": -8.9, "upper_mark_eV": -0.5}, "Ni 3d": {"electrons_per_atom": 8.8, "centre_eV": -2.79, "lower_mark_eV": -5.0, "upper_mark_eV": -1.2}, "P 3p": {"electrons_per_atom": 3.8, "centre_eV": -5.58, "lower_mark_eV": -7.9, "upper_mark_eV": -1.9}}, "states_at_the_fermi_level_per_eV_per_atom": 0.38, "mean_states_per_eV_per_atom_in_ranges_from_the_fermi_level": {"−1.5 to 0 eV": 0.59, "−0.3 to 0 eV": 0.42, "0 to 0.3 eV": 0.53, "0 to 1.5 eV": 0.47}, "shares_at_the_fermi_level_percent": {"Ni 3d": 57, "P 3p": 25, "Sc 3d": 9, "the rest": 9}, "states_at_the_fermi_level_per_eV_per_atom_of_its_element": {"Sc 3d": 0.38, "Ni 3d": 0.4, "P 3p": 0.27}}, "structure": {"cell": {"a": 6.554, "c": 3.491}, "sites": [["Sc", "1a", 0, 0, 0], ["Ni", "3j", 0.5366, 0.4634, 0], ["Ni", "3k", 0.2004, 0.7996, 0.5], ["P", "1c", "1/3", "2/3", 0], ["P", "3k", 0.8156, 0.1844, 0.5]], "relaxed_in": "r²SCAN", "starting_structure": "a calculated one from the Alexandria database"}, "ground_state": {"method": "r²SCAN", "program": "our DFT code", "energy_above_hull_meV_per_atom": 57, "magnetic_order": "none"}, "notes_on_the_results": {"notes": ["Within 1.5 eV of the Fermi level the density of states, per eV and atom and averaged over about 0.1 eV, is highest (0.79) at −1.35 eV. Within 1.5 eV of the Fermi level it is lowest (0.32) at +1.05 eV."]}, "run_times": {"this_property": ["Our DFT code, r²SCAN single point with density of states (11 atoms, 360 k-points, 2,736-point k-mesh for the density of states): 25 s on 16 vCPUs (AMD EPYC)."]}}